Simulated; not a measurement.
{"reaction": "TaMe5 + NH3 → TaMe4(NH2) + CH4", "what": "Exchange of Me in pentamethyltantalum with NH3, in the gas", "ligands": {"Me": "methyl", "NH2": "amido"}, "about": "Each species is calculated as one uncharged molecule in vacuum, in its lowest form found, whatever its form in a real solid, liquid or vapour. Molecules are chosen to fill series, and some have never been made.", "series": ["Exchange of X in TaX5 with NH3, in the gas", "Exchange of Me in TaMe5 with a co-reactant, in the gas"], "method": {"program": "The DFT code, in Gaussian basis sets, with all electrons and scalar relativity (X2C).", "structures": "Shapes, conformers and spins were searched with the learned potential OrbMol-v2. The lowest few of each spin were then relaxed in PBE0-D3(BJ), which also gave the harmonic vibrations. That used x2c-TZVPPall on C and H, and the energies' basis on other atoms.", "energies": "Single points on those structures, each with a search for lower electronic states, in x2c-TZVPPall (quadruple zeta from K on) with added diffuse functions, and with no counterpoise correction. Open shells are unrestricted, and so is a singlet where that lowers it. Each species has the spin that is lowest in ωB97M-V, which is the main method. ωB97M(2) is a double hybrid.", "CCSD(T)": "On restricted Hartree–Fock orbitals, in x2c-TZVPPall, plus MP2's change on going to x2c-QZVPPall with added diffuse functions. Hf to Hg instead have cc-pwCVTZ-PP and cc-pwCVQZ-PP, with core potentials. The valence is correlated, with any shells just under it, and the rest is frozen. It isn't extrapolated to a complete basis.", "thermal_terms": "An ideal gas at 1 bar, of rigid rotors with PBE0-D3(BJ)'s unscaled harmonic vibrations. The entropy of modes under about 100 cm⁻¹ is damped by Grimme's formula. Only one conformer counts, so entropies and free energies of floppy molecules are rough. All the methods share these terms, and the spin–orbit shift.", "charges_and_bond_orders": "Intrinsic charges and spin populations come from the DFT code's own form of intrinsic atomic orbitals, and bond orders are Wiberg–Mayer indices in similar orbitals.", "spin_orbit_coupling": "Its shift is that of self-consistent two-component PBE0, in a triple-zeta basis with spin–orbit core potentials on heavy atoms. A light degenerate radical has its first-order lowering instead, and a free F, Cl or Br atom has its hydride's shift plus that lowering (an atom's from the DFT code's built-in PBE atom)."}, "check_against_measurements": "This reaction counts as unchecked, as the check had too few cases like it. On 30 measured exchange enthalpies (nearly all the mean, per ligand, of replacing all of a centre's halides, methyls or hydrides with HF or water), ωB97M-V is off by a mean of 5 kJ/mol (11%), and passes the marks that were set beforehand.", "check_of_the_search": "Of 139 random reactions that were searched again, with 2.5 times the effort and other random starts, 0 of 263 species and 2 of 32 saddles came out over 4 kJ/mol lower. The largest fall in a barrier was 41 kJ/mol (13%). The reaction enthalpies moved by a mean of 0.1 kJ/mol (0.04%). That leaves out 1 whose repeat hadn't ended.", "products_less_reactants": {"enthalpy_at_298_K_kJ_per_mol": {"ωB97M-V": -112.0, "PBE0-D3(BJ)": -106.9, "r²SCAN-D4": -109.9, "ωB97M(2)": -113.5, "CCSD(T)": -114.7}, "agreement": "The 5 values agree on its sign. They span 8 kJ/mol, or 7% of ωB97M-V's.", "its_parts_kJ_per_mol": {"ωB97M-V electronic energy": -113.4, "spin–orbit shift": 0.4, "PBE0-D3(BJ) zero-point energy": 2.0, "heating to 298 K": -1.0}, "PBE0-D3(BJ)_entropy_at_298_K_J_per_mol_K": -14, "ωB97M-V_Gibbs_energy_at_1_bar_kJ_per_mol": {"298 K": -108, "500 K": -106, "700 K": -104}, "D3(BJ)_dispersion's_part_of_PBE0's_value_kJ_per_mol": 1.4}, "barrier": {"path": "One step, in the reactant's spin, in which one molecule of the co-reactant binds to the centre, and passes a hydrogen to the leaving ligand's donor atom. No other mechanism was searched, and one may be faster. Any complex of the two reactants isn't calculated here. Where a Lewis acid meets a base such as NH3 or H2O, the barrier from their complex can be higher by 100 kJ/mol or more.", "search": "It's the lowest found in 16 tries with the learned potential OrbMol-v2, refined in PBE0-D3(BJ). Only the potential's own saddle, which lies close by, was followed downhill to both sides.", "check_against_measurements": "This kind of step is unchecked, as the check had no such case. A check on 9 measured activation energies (of β-hydride elimination from alkyls of B, Al and Ga, and of the decay of SiH4, Si2H6 and GeH4) missed its marks, as only 5 gave a saddle in PBE0. With ωB97M-V added for such saddles, 9 of the same cases give one, and ωB97M-V is off by a mean of 10 kJ/mol (6.3%), and most on Si2H6, whose saddle lies under its products. Its changes between like molecules are 83% off, and too few are clear for a verdict.", "from_the_separate_reactants_to_the_saddle_without_tunnelling": {"enthalpy_at_298_K_kJ_per_mol": {"ωB97M-V": 35.2, "PBE0-D3(BJ)": 29.5, "r²SCAN-D4": 26.9, "ωB97M(2)": 32.8, "CCSD(T)": 33.2}, "agreement": "The 5 values agree on its sign. They span 8 kJ/mol, or 24% of ωB97M-V's.", "its_parts_kJ_per_mol": {"ωB97M-V electronic energy": 38.9, "spin–orbit shift": 0.8, "PBE0-D3(BJ) zero-point energy": 3.2, "heating to 298 K": -7.7}, "PBE0-D3(BJ)_entropy_at_298_K_J_per_mol_K": -172, "ωB97M-V_Gibbs_energy_at_1_bar_kJ_per_mol": {"298 K": 86, "500 K": 120, "700 K": 152}, "D3(BJ)_dispersion's_part_of_PBE0's_value_kJ_per_mol": -13.6}, "saddle_in_PBE0-D3(BJ)": {"imaginary_wavenumber_cm⁻¹": 1324, "breaking": [{"bond": "N–H", "length_Å": 1.319, "order": 0.41}, {"bond": "Ta–C", "length_Å": 2.468, "order": 0.4}], "forming": [{"bond": "C–H", "length_Å": 1.385, "order": 0.41}, {"bond": "Ta–N", "length_Å": 2.167, "order": 0.6}], "moving_hydrogen's_intrinsic_charge_e": 0.26, "centre's_intrinsic_charge_e": 1.6, "atoms_Å": "Ta 0.000 0.000 0.000; C 0.520 1.191 1.776; H 0.321 2.263 1.686; H 1.582 1.075 2.014; H -0.047 0.814 2.634; C -1.691 -1.295 -0.371; H -1.340 -2.301 -0.622; H -2.279 -0.932 -1.223; H -2.361 -1.369 0.490; C 0.750 2.127 -1.003; H 0.778 2.118 -2.092; H 0.612 3.158 -0.657; H 1.734 1.828 -0.632; C 1.226 -0.617 -1.671; H 2.276 -0.320 -1.609; H 1.187 -1.713 -1.699; H 0.833 -0.248 -2.623; C 0.842 -1.525 1.275; H 0.300 -1.629 2.218; H 0.805 -2.488 0.755; H 1.888 -1.311 1.514; N -1.622 1.437 0.031; H -0.553 1.882 -0.601; H -1.769 2.076 0.796; H -2.494 1.215 -0.424"}}, "rates": {"method": "Transition-state theory for this one path, with no tunnelling or recrossing, for a free precursor molecule in 100 Pa of the co-reactant. It's capped where the step or its reverse would outrun the collisions of hard spheres 5 Å across. Where the two bind by over about 90 kJ/mol, most of the precursor can be held as their complex, and reacts more slowly than this. It's the forward rate alone, in the high-pressure limit, so a small molecule at a reactor's pressure can be far slower, and a surface far faster. The rates aren't checked against measurements, and an error of 10 kJ/mol changes one 8-fold at 300 °C. The methods share their entropies, whose error can be tenfold too, and isn't in the spread.", "200 °C": {"log10_of_the_rate_per_s": {"ωB97M-V": -2.7, "PBE0-D3(BJ)": -2.1, "r²SCAN-D4": -1.8, "ωB97M(2)": -2.5, "CCSD(T)": -2.5}, "spread_across_methods_in_powers_of_ten": 0.9, "in_ωB97M-V": {"set_by": "the saddle", "ΔH_kJ_per_mol": 35, "log10_of_the_prefactor_of_exp(−ΔH/RT)_per_s": 1.2}}, "300 °C": {"log10_of_the_rate_per_s": {"ωB97M-V": -1.9, "PBE0-D3(BJ)": -1.4, "r²SCAN-D4": -1.2, "ωB97M(2)": -1.7, "CCSD(T)": -1.7}, "spread_across_methods_in_powers_of_ten": 0.8, "in_ωB97M-V": {"set_by": "the saddle", "ΔH_kJ_per_mol": 36, "log10_of_the_prefactor_of_exp(−ΔH/RT)_per_s": 1.4}}, "400 °C": {"log10_of_the_rate_per_s": {"ωB97M-V": -1.3, "PBE0-D3(BJ)": -0.9, "r²SCAN-D4": -0.7, "ωB97M(2)": -1.1, "CCSD(T)": -1.1}, "spread_across_methods_in_powers_of_ten": 0.6, "in_ωB97M-V": {"set_by": "the saddle", "ΔH_kJ_per_mol": 37, "log10_of_the_prefactor_of_exp(−ΔH/RT)_per_s": 1.5}}}, "species": [{"species": "TaMe5", "name": "pentamethyltantalum", "formula": "C5H15Ta", "spin": "singlet", "starts_relaxed": {"by the learned potential": 16, "by DFT, until clearly higher": 1}, "in_PBE0-D3(BJ)": {"bonds_to_the_centre": [{"ligand": "Me", "count": 4, "distances_Å": {"Ta–C": 2.163}, "bond_order": 0.89, "relaxed_force_constant_N_per_m": 194, "ligand's_intrinsic_charge_e": -0.31}, {"ligand": "Me", "count": 1, "distances_Å": {"Ta–C": 2.135}, "bond_order": 0.91, "relaxed_force_constant_N_per_m": 228, "ligand's_intrinsic_charge_e": -0.34}], "angles_degrees": {"C–Ta–C": [82, 112, 113, 135, 136]}, "centre's_charge_e": {"intrinsic": 1.59, "Bader": 2.37}, "dipole_moment_D": 1.35, "highest_filled_level_eV": -7.15, "orbital_gap_eV": 5.72, "zero_point_energy_kJ_per_mol": 458.5, "entropy_at_298_K_J_per_mol_K": 457, "strongest_harmonic_infrared_bands_[cm⁻¹,km/mol]": [[496, 53], [516, 70], [575, 49], [1196, 78], [3090, 66]], "atoms_Å": "Ta 0.000 0.000 0.000; C 0.094 1.225 1.780; H -0.417 2.179 1.612; H 1.106 1.441 2.131; H -0.431 0.700 2.588; C -2.003 -0.546 -0.497; H -2.026 -1.443 -1.128; H -2.515 0.255 -1.043; H -2.591 -0.761 0.404; C 0.614 1.854 -0.932; H 0.626 1.748 -2.022; H -0.120 2.629 -0.676; H 1.596 2.213 -0.616; C 1.444 -0.814 -1.390; H 2.468 -0.464 -1.238; H 1.450 -1.908 -1.347; H 1.140 -0.518 -2.402; C 0.923 -1.444 1.320; H 0.408 -1.470 2.285; H 0.825 -2.434 0.858; H 1.986 -1.274 1.509"}}, {"species": "NH3", "name": "ammonia", "formula": "H3N", "smiles": "N", "spin": "singlet"}, {"species": "TaMe4(NH2)", "name": "amidotetramethyltantalum", "formula": "C4H14NTa", "spin": "singlet", "starts_relaxed": {"by the learned potential": 24, "by DFT, until clearly higher": 3}, "in_PBE0-D3(BJ)": {"bonds_to_the_centre": [{"ligand": "Me", "count": 2, "distances_Å": {"Ta–C": 2.159}, "bond_order": 0.91, "relaxed_force_constant_N_per_m": 198, "ligand's_intrinsic_charge_e": -0.3}, {"ligand": "Me", "count": 2, "distances_Å": {"Ta–C": 2.187}, "bond_order": 0.8, "relaxed_force_constant_N_per_m": 187, "ligand's_intrinsic_charge_e": -0.37}, {"ligand": "NH2", "count": 1, "distances_Å": {"Ta–N": 1.959}, "bond_order": 1.08, "relaxed_force_constant_N_per_m": 379, "ligand's_intrinsic_charge_e": -0.29}], "angles_degrees": {"C–Ta–C": [82, 132, 139], "C–Ta–N": [111, 114]}, "centre's_charge_e": {"intrinsic": 1.62, "Bader": 2.46}, "dipole_moment_D": 2.55, "highest_filled_level_eV": -6.65, "orbital_gap_eV": 5.28, "zero_point_energy_kJ_per_mol": 433.6, "entropy_at_298_K_J_per_mol_K": 449, "strongest_harmonic_infrared_bands_[cm⁻¹,km/mol]": [[430, 119], [492, 82], [720, 69], [3095, 65], [3561, 64]], "atoms_Å": "Ta 0.000 0.000 0.000; C -0.019 -0.183 2.151; H -0.226 -1.219 2.439; H -0.802 0.458 2.570; H 0.930 0.108 2.610; C 0.058 2.129 0.497; H 1.005 2.427 0.957; H -0.744 2.390 1.196; H -0.079 2.741 -0.401; C 1.540 0.600 -1.389; H 2.490 0.825 -0.898; H 1.227 1.494 -1.939; H 1.719 -0.206 -2.109; C 1.283 -1.763 0.174; H 1.508 -2.181 -0.813; H 2.236 -1.547 0.666; H 0.783 -2.546 0.754; N -1.702 -0.465 -0.852; H -1.883 -0.441 -1.846; H -2.537 -0.760 -0.364"}}, {"species": "CH4", "name": "methane", "formula": "CH4", "smiles": "C", "spin": "singlet"}], "run_times": ["search over shapes, conformers and spins, with the learned potential OrbMol-v2, 4 runs (4 to 21 atoms): 11 to 87 s each on 4 vCPUs (AMD EPYC, Intel Xeon).", "PBE0-D3(BJ) relaxations and vibrations, in the DFT code, 2 runs (20 to 21 atoms): 262 to 544 s each on 8 vCPUs (AMD EPYC).", "single points in four functionals, with PBE0's charges and bond orders, in the DFT code, 3 runs (20 to 25 atoms): 155 to 217 s each on 8 vCPUs (AMD EPYC).", "PBE0-D3(BJ) relaxations and vibrations, in the DFT code, 2 runs (4 to 5 atoms): 7 s each on 4 vCPUs (AMD EPYC).", "single points in four functionals, with PBE0's charges and bond orders, in the DFT code, 2 runs (4 to 5 atoms): 14 to 15 s each on 4 vCPUs (AMD EPYC).", "PBE0 single points without and with spin–orbit coupling, in the DFT code, 3 runs (20 to 25 atoms): 16 to 19 s each on 8 vCPUs (AMD EPYC).", "CCSD(T) in a triple-zeta basis, and MP2 in a quadruple-zeta one, in the DFT code, 3 runs (20 to 25 atoms): 221 to 743 s each on 32 vCPUs (AMD EPYC).", "PBE0 single points without and with spin–orbit coupling, in the DFT code, 2 runs (4 to 5 atoms): 3 s each on 4 vCPUs (AMD EPYC).", "CCSD(T) in a triple-zeta basis, and MP2 in a quadruple-zeta one, in the DFT code, 2 runs (4 to 5 atoms): 3 to 5 s each on 4 vCPUs (AMD EPYC).", "search for the saddle point, with the learned potential OrbMol-v2 (25 atoms): 377 s on 4 vCPUs (AMD EPYC).", "PBE0-D3(BJ) saddle search and vibrations, in the DFT code (25 atoms): 283 s on 8 vCPUs (AMD EPYC)."]}